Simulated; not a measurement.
{"material": "amorphous Si₉₂H₈ at 2.391 g/cm³", "family": "covalent amorphous films", "design": {"base": "Si", "second": "H", "second_percent": 8, "third": null, "third_percent": 0, "fourth": null, "fourth_percent": 0, "packing": 104}, "nominal_atomic_percent": {"H": 8.0, "Si": 92.0}, "method": "One cell of this glass, which learned potentials quenched from the melt and DFT then relaxed. One cell's values scatter about the glass's. Springs hindered gas molecules from forming while it was hot, and where there is Si they also hinder any O from bonding to C or H. The density is an input. So fast a quench leaves far more dangling bonds than a real film has, and the composition may really crystallise or unmix. VASP then calculated the cells in r²SCAN+rVV10 at one k-point, without spin. A cell counts as relaxed if no force is over 0.15 eV/Å. A learned potential proposes how the ions follow a strain or a field, and directions in which it slides are pinned. That can leave one cell's modulus a fifth too high. The moduli are Voigt's averages, an upper bound. Neighbours are counted within 0.4 Å of the sum of their covalent radii but not across four-membered rings, and their means are over the atoms other than hydrogen. The mean bond length averages each kind of bond's median, and leaves out bonds to hydrogen. The formation energy is from the elements' crystals and molecules, whose runs had their own cutoff and k-meshes, with no correction. The electrons' responses are plain r²SCAN's. The spectrum is of independent electrons on a finer mesh, with the empty bands raised by HSE06's shift. The index is at 633 nm, from ε∞ in a finite field, with that spectrum's dispersion. A defect's absorption can pull a cell's index below √ε∞.", "check_against_measurements": {"summary": "Against measurements on deposited films, at their measured densities, this method's mean error, and its root-mean-square error in a change, were: Young's modulus 15% high and 31% (9 cases, and 4 with no value); index 31% high and 76% (10 cases, and 7 with no value); dielectric constant κ 4% low and 23% (13 cases, and 1 with no value). Over amorphous materials of all sorts, they were 1% high and 2% for 50 bond lengths, and 1% high and 13% for 53 coordination numbers. The index did no better than predicting no change. No formation energy or thermal conductivity was compared.", "properties": {"Young's modulus": {"bar": "missed, with an error in a change of 31%, against a bar of 22% and 143% for predicting no change", "least_change_taken_as_resolved": "37%"}, "dielectric constant κ": {"bar": "missed, with an error in a change of 23%, against a bar of 15% and 40% for predicting no change", "least_change_taken_as_resolved": "27%"}, "mean bond length": {"bar": "missed, with an error in a change of 2.7% among films, against a bar of 2% and 22% for predicting no change", "least_change_taken_as_resolved": "4%"}, "mean coordination number": {"bar": "missed, with an error in a change of 13% (15% among films), against a bar of 10% and 69% for predicting no change", "least_change_taken_as_resolved": "17%"}}, "failed": {"refractive index": "an error in a change of 76%, against a bar of 3.5% and 18% for predicting no change"}}, "atoms_in_the_cell": {"H": 8, "Si": 96}, "density_g_per_cm3": 2.391, "youngs_modulus_gpa": 110.4, "mean_coordination": 4.021, "mean_bond_length_angstrom": 2.326, "formation_energy_ev_per_atom": 0.26, "pressure_gpa": 3.939, "bulk_modulus_gpa": 85.051, "shear_modulus_gpa": 43.002, "hse06_gap_between_levels_at_gamma_ev": 0.43, "failures": ["It gave no response to a field. Its ε∞ was very uneven or far too large, as a level in the gap can make it, and is left out."], "structure_from_the_learned_potential": {"cubic_cell_side_angstrom": 12.338, "positions_angstrom": {"H": [[3.644, 4.714, 6.514], [11.626, 4.581, 8.628], [1.958, 3.998, 8.434], [0.432, 3.186, 7.838], [0.412, 5.844, 5.838], [2.508, 6.754, 7.189], [0.367, 6.779, 8.682], [2.661, 6.424, 4.684]], "Si": [[6.061, 3.819, 4.771], [8.684, 11.465, 1.696], [4.821, 8.596, 4.663], [0.111, 4.736, 4.884], [8.833, 4.042, 7.079], [5.944, 4.444, 8.575], [11.806, 11.319, 6.719], [1.896, 9.438, 7.929], [5.443, 11.014, 7.855], [0.872, 6.285, 1.329], [4.465, 9.935, 0.951], [11.696, 0.404, 11.735], [6.316, 2.167, 8.272], [3.857, 6.997, 11.995], [10.145, 6.359, 11.8], [7.199, 5.956, 10.054], [1.265, 2.701, 5.019], [5.21, 7.385, 6.537], [1.402, 9.539, 10.216], [8.419, 11.779, 9.776], [4.811, 0.407, 11.182], [11.611, 8.562, 4.586], [1.458, 11.973, 10.965], [6.475, 1.755, 11.928], [2.701, 8.976, 12.18], [8.823, 2.614, 2.819], [9.812, 7.999, 1.061], [6.391, 12.103, 4.742], [10.686, 11.932, 9.887], [3.034, 7.453, 3.666], [0.028, 12.199, 2.879], [9.481, 6.663, 9.592], [0.505, 2.098, 2.789], [8.711, 6.233, 6.408], [6.226, 8.56, 1.452], [10.62, 3.52, 5.701], [1.671, 11.706, 7.286], [1.913, 2.589, 0.925], [7.543, 9.928, 10.789], [3.473, 1.932, 5.328], [10.754, 0.695, 7.86], [3.132, 6.086, 1.698], [9.486, 3.127, 10.561], [6.817, 4.946, 1.026], [4.749, 10.75, 5.63], [10.349, 7.126, 3.193], [3.435, 7.629, 8.019], [12.098, 8.927, 6.913], [5.09, 5.091, 6.471], [1.044, 7.058, 9.983], [1.286, 9.011, 3.421], [0.838, 3.585, 11.399], [0.886, 8.587, 1.196], [7.791, 1.646, 10.054], [5.223, 3.669, 12.249], [3.739, 11.822, 1.98], [4.212, 4.13, 10.133], [5.933, 1.806, 5.959], [11.383, 9.735, 10.197], [3.198, 6.236, 9.944], [11.007, 12.139, 4.713], [11.351, 9.446, 0.218], [6.888, 8.432, 3.638], [8.107, 9.511, 0.616], [2.205, 3.065, 9.56], [7.967, 10.569, 3.759], [10.162, 4.571, 8.882], [7.747, 11.567, 7.588], [8.604, 1.383, 6.96], [11.194, 2.614, 12.014], [7.584, 4.587, 3.22], [2.259, 0.776, 9.032], [10.978, 11.498, 1.185], [8.892, 9.654, 6.959], [8.456, 4.793, 11.766], [4.818, 9.311, 9.349], [4.598, 0.638, 8.892], [10.358, 8.521, 8.444], [12.168, 2.258, 6.861], [10.938, 3.209, 1.953], [6.141, 6.846, 12.25], [2.012, 11.199, 3.433], [9.571, 1.635, 4.812], [2.901, 0.602, 0.138], [8.32, 6.601, 4.152], [5.546, 0.726, 2.809], [11.693, 5.297, 2.767], [7.36, 7.926, 7.175], [0.071, 5.766, 11.603], [7.483, 1.111, 1.556], [5.321, 10.529, 11.252], [2.867, 12.042, 5.373], [3.685, 3.832, 1.636], [9.898, 10.135, 4.901], [6.865, 8.173, 9.402], [4.537, 2.719, 3.445]]}}, "structure_relaxed_by_dft": {"cubic_cell_side_angstrom": 12.338, "positions_angstrom": {"H": [[3.631, 4.744, 6.53], [11.46, 4.804, 8.6], [2.048, 3.936, 8.33], [0.324, 3.252, 7.962], [0.367, 5.888, 5.833], [2.569, 6.777, 7.172], [0.396, 6.74, 8.586], [2.665, 6.373, 4.701]], "Si": [[6.059, 3.845, 4.777], [8.673, 11.468, 1.692], [4.81, 8.584, 4.662], [0.05, 4.766, 4.897], [8.746, 4.015, 7.028], [5.971, 4.442, 8.565], [11.839, 11.304, 6.707], [1.932, 9.456, 7.943], [5.466, 10.997, 7.87], [0.849, 6.286, 1.32], [4.448, 9.908, 0.94], [11.646, 0.438, 11.757], [6.367, 2.145, 8.262], [3.778, 6.956, 11.982], [10.135, 6.398, 11.814], [7.023, 5.921, 10.195], [1.249, 2.738, 5.071], [5.27, 7.397, 6.543], [1.423, 9.538, 10.22], [8.435, 11.777, 9.759], [4.786, 0.382, 11.198], [11.629, 8.545, 4.606], [1.416, 11.971, 11.019], [6.46, 1.723, 11.924], [2.671, 8.96, 12.185], [8.833, 2.59, 2.828], [9.812, 8.033, 1.074], [6.39, 12.097, 4.756], [10.692, 11.929, 9.898], [3.03, 7.406, 3.676], [0.074, 12.188, 2.871], [9.38, 6.805, 9.652], [0.509, 2.1, 2.804], [8.833, 6.229, 6.355], [6.225, 8.551, 1.408], [10.605, 3.502, 5.735], [1.687, 11.724, 7.304], [1.887, 2.586, 0.907], [7.521, 9.966, 10.779], [3.465, 1.938, 5.295], [10.78, 0.678, 7.865], [3.113, 6.054, 1.702], [9.463, 3.178, 10.527], [6.821, 4.901, 1.05], [4.75, 10.734, 5.644], [10.358, 7.149, 3.189], [3.503, 7.652, 8.02], [12.14, 8.922, 6.923], [5.083, 5.106, 6.479], [1.046, 7.007, 9.911], [1.295, 8.996, 3.449], [0.815, 3.591, 11.365], [0.868, 8.586, 1.225], [7.804, 1.644, 10.074], [5.228, 3.638, 12.243], [3.782, 11.799, 2.013], [4.234, 4.108, 10.119], [5.886, 1.833, 5.953], [11.417, 9.74, 10.215], [3.195, 6.207, 9.897], [11.053, 12.127, 4.705], [11.354, 9.473, 0.229], [6.867, 8.438, 3.611], [8.1, 9.52, 0.592], [2.211, 3.062, 9.524], [7.952, 10.554, 3.749], [9.993, 4.688, 8.846], [7.742, 11.544, 7.57], [8.634, 1.33, 6.948], [11.166, 2.651, 11.991], [7.611, 4.579, 3.24], [2.264, 0.752, 9.078], [10.973, 11.514, 1.211], [8.932, 9.672, 6.926], [8.459, 4.829, 11.776], [4.971, 9.196, 9.34], [4.611, 0.626, 8.907], [10.391, 8.572, 8.439], [12.155, 2.305, 6.943], [10.939, 3.205, 1.952], [6.041, 6.763, 12.294], [2.047, 11.171, 3.457], [9.604, 1.61, 4.811], [2.893, 0.575, 0.188], [8.326, 6.632, 4.126], [5.555, 0.747, 2.829], [11.666, 5.299, 2.75], [7.441, 7.896, 7.107], [0.06, 5.788, 11.579], [7.473, 1.114, 1.555], [5.286, 10.5, 11.235], [2.879, 12.044, 5.39], [3.671, 3.809, 1.612], [9.915, 10.127, 4.85], [7.137, 8.109, 9.368], [4.542, 2.737, 3.432]]}}, "run_times": ["melt and quenches on learned NEPs in LAMMPS, and an anneal on PET-MAD-S 1.6, 6 runs (103 to 110 atoms): 2,715 to 2,882 s each on 4 vCPUs (Intel Xeon).", "r²SCAN+rVV10 relaxation in VASP, 6 runs (103 to 110 atoms): 167 to 583 s each on 16 vCPUs (AMD EPYC, Intel Xeon).", "r²SCAN response to a field in VASP, 4 runs (103 to 110 atoms): 1,046 to 2,954 s each on 16 vCPUs (AMD EPYC, Intel Xeon).", "r²SCAN+rVV10 force constants in VASP, 4 runs (103 to 110 atoms): 276 to 461 s each on 16 vCPUs (Intel Xeon).", "r²SCAN+rVV10 elastic constants in VASP, 6 runs (103 to 110 atoms): 373 to 828 s each on 16 vCPUs (AMD EPYC, Intel Xeon).", "HSE06 levels in VASP, 4 runs (103 to 110 atoms): 56 to 117 s each on 16 vCPUs (AMD EPYC, Intel Xeon).", "r²SCAN optical spectrum in VASP, 4 runs (103 to 110 atoms): 277 to 757 s each on 16 vCPUs (AMD EPYC)."]}